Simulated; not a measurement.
{"material": "amorphous Al₃₇Si₃₆B₂₇ oxide", "family": "silicate glasses and oxynitrides", "design": {"base": "Si", "second": "B", "second_percent": 27, "third": "Al", "third_percent": 37, "fourth": null, "fourth_percent": 0, "nitrogen": 0}, "nominal_atomic_percent": {"Al": 13.81, "B": 10.07, "O": 62.69, "Si": 13.43}, "method": "One cell of this glass, which learned potentials quenched from the melt and DFT then relaxed. One cell's values scatter about the glass's. Springs kept the hot anions from pairing. So fast a quench leaves more disorder than a real glass has, and the composition may really crystallise or unmix. VASP then calculated the cells in r²SCAN+rVV10 at one k-point, without spin. A cell counts as relaxed if no force is over 0.15 eV/Å. A learned potential proposes how the ions follow a strain or a field, and directions in which it slides are pinned. That can leave one cell's modulus a fifth too high. The moduli are Voigt's averages, an upper bound. Neighbours are counted within 1.32 times the cation's usual distance to its three nearest anions, and their means are over the cations. The mean bond length averages each kind of bond's median. The formation energy is from the elements' crystals and molecules, whose runs had their own cutoff and k-meshes, with no correction. The electrons' responses are plain r²SCAN's. The spectrum is of independent electrons on a finer mesh, with the empty bands raised by HSE06's shift. Tauc's line is fitted where α is 30,000 to 200,000 per cm, and no gap is given where it ends well below the cells' lowest transitions. The index is at 633 nm, from ε∞ in a finite field, with that spectrum's dispersion.", "check_against_measurements": {"summary": "Against measurements on dense films and bulk glasses of oxides and oxynitrides, this method's mean error, and its root-mean-square error in a change, were: density 1% low and 5% (45 cases); Young's modulus 18% low and 21% (29 cases); index 1% high and 3% (34 cases); dielectric constant κ 3% low and 37% (76 cases); Tauc gap 13% low and 23% (31 cases, and 1 with no value). Over amorphous materials of all sorts, they were 1% high and 2% for 50 bond lengths, and 1% high and 13% for 53 coordination numbers. No formation energy or thermal conductivity was compared.", "properties": {"density": {"bar": "met", "least_change_taken_as_resolved": "12%"}, "Young's modulus": {"bar": "missed, with an error in a change of 21% (23% among films), against a bar of 11% and 64% for predicting no change", "least_change_taken_as_resolved": "26%"}, "refractive index": {"bar": "missed, with an error in a change of 4.1% among films, against a bar of 3.5% and 19% for predicting no change", "least_change_taken_as_resolved": "7%"}, "dielectric constant κ": {"bar": "missed, with an error in a change of 37% (45% among films), against a bar of 15% and 90% for predicting no change", "least_change_taken_as_resolved": "57%"}, "Tauc gap": {"bar": "missed, with an error in a change of 23%, against a bar of 9% and 39% for predicting no change", "least_change_taken_as_resolved": "26%"}, "mean bond length": {"bar": "missed, with an error in a change of 2.7% among films, against a bar of 2% and 22% for predicting no change", "least_change_taken_as_resolved": "4%"}, "mean coordination number": {"bar": "missed, with an error in a change of 13% (15% among films), against a bar of 10% and 69% for predicting no change", "least_change_taken_as_resolved": "17%"}}}, "atoms_in_the_cell": {"Al": 13, "B": 11, "O": 62, "Si": 13}, "density_g_per_cm3": 2.349, "youngs_modulus_gpa": 64.462, "mean_coordination": 3.73, "mean_bond_length_angstrom": 1.608, "formation_energy_ev_per_atom": -2.877, "bulk_modulus_gpa": 48.165, "shear_modulus_gpa": 25.241, "failures": [], "structure_from_the_learned_potential": {"cubic_cell_side_angstrom": 10.956, "positions_angstrom": {"Al": [[8.608, 3.97, 7.639], [4.414, 3.641, 2.466], [6.417, 9.691, 8.769], [1.351, 0.898, 9.042], [6.389, 10.563, 5.424], [0.897, 8.143, 4.93], [2.649, 10.403, 0.683], [1.597, 8.118, 7.509], [8.357, 5.403, 9.877], [4.114, 2.083, 9.597], [8.655, 1.593, 5.647], [2.724, 5.595, 5.721], [6.36, 1.639, 7.518]], "B": [[5.333, 3.082, 5.125], [3.374, 1.646, 1.509], [3.681, 6.282, 3.17], [9.563, 4.608, 5.071], [9.373, 6.84, 4.101], [2.649, 7.709, 1.379], [0.885, 3.85, 4.751], [7.143, 7.961, 4.099], [1.222, 1.474, 4.631], [8.974, 9.008, 2.6], [8.567, 3.03, 3.295]], "O": [[5.946, 6.429, 6.436], [8.009, 2.373, 7.208], [6.443, 10.77, 7.257], [5.401, 2.446, 6.267], [9.482, 0.48, 0.499], [3.098, 0.949, 8.48], [2.981, 2.852, 1.889], [0.223, 0.03, 8.148], [5.128, 5.822, 8.91], [4.788, 10.801, 4.771], [7.52, 5.331, 8.27], [3.43, 1.175, 0.202], [0.582, 5.069, 10.229], [7.879, 2.487, 0.402], [0.39, 0.683, 3.917], [10.023, 9.168, 10.563], [0.594, 7.59, 9.012], [4.308, 5.338, 2.506], [0.789, 2.501, 9.322], [2.55, 1.208, 4.768], [8.218, 9.297, 1.523], [1.745, 7.057, 0.528], [0.668, 2.565, 5.231], [10.104, 9.611, 2.93], [1.556, 9.283, 3.844], [8.806, 3.178, 4.659], [9.43, 4.02, 9.273], [6.631, 7.967, 8.421], [2.087, 10.331, 9.944], [9.642, 4.581, 6.459], [5.718, 1.936, 9.065], [1.22, 10.71, 1.594], [6.897, 8.987, 4.859], [6.4, 6.846, 3.88], [4.7, 2.505, 3.969], [7.434, 5.062, 0.295], [3.51, 4.908, 7.057], [4.798, 10.002, 9.406], [2.131, 4.387, 4.673], [5.575, 3.303, 1.257], [9.23, 2.028, 2.637], [10.787, 4.587, 4.367], [2.831, 7.177, 2.659], [1.808, 7.06, 6.09], [8.765, 5.737, 4.524], [5.778, 4.358, 4.822], [10.612, 7.245, 4.21], [2.632, 6.241, 9.057], [9.474, 8.982, 7.983], [7.731, 3.873, 2.641], [3.997, 6.333, 4.612], [2.91, 9.173, 7.745], [7.32, 0.919, 4.842], [3.529, 3.718, 9.478], [9.533, 0.134, 6.148], [3.742, 0.64, 2.42], [9.192, 6.87, 9.75], [3.269, 8.832, 1.032], [10.441, 3.0, 0.537], [7.586, 10.118, 10.006], [8.468, 7.885, 3.43], [0.438, 9.059, 6.428]], "Si": [[3.356, 10.252, 8.826], [8.741, 10.045, 0.131], [1.398, 6.434, 10.056], [10.859, 3.598, 10.053], [3.73, 5.055, 8.635], [10.317, 10.136, 7.128], [9.937, 8.179, 9.31], [3.949, 0.943, 4.041], [9.273, 1.973, 1.013], [5.619, 5.947, 4.961], [6.295, 6.474, 8.013], [7.099, 3.725, 1.117], [0.635, 10.308, 3.024]]}}, "structure_relaxed_by_dft": {"cubic_cell_side_angstrom": 10.889, "positions_angstrom": {"Al": [[8.59, 3.942, 7.597], [4.35, 3.614, 2.456], [6.402, 9.637, 8.706], [1.351, 0.872, 9.006], [6.36, 10.495, 5.379], [0.921, 8.096, 4.879], [2.653, 10.341, 0.689], [1.604, 8.05, 7.453], [8.296, 5.36, 9.827], [4.09, 2.075, 9.561], [8.599, 1.582, 5.607], [2.712, 5.536, 5.683], [6.33, 1.632, 7.492]], "B": [[5.301, 3.045, 5.101], [3.306, 1.647, 1.505], [3.645, 6.233, 3.159], [9.498, 4.578, 5.032], [9.33, 6.805, 4.064], [2.612, 7.671, 1.407], [0.873, 3.827, 4.696], [7.106, 7.909, 4.048], [1.209, 1.471, 4.638], [8.919, 8.968, 2.571], [8.469, 3.014, 3.289]], "O": [[5.937, 6.403, 6.377], [7.976, 2.351, 7.17], [6.419, 10.707, 7.207], [5.358, 2.426, 6.253], [9.466, 0.499, 0.483], [3.093, 0.94, 8.425], [2.902, 2.845, 1.895], [0.221, 0.018, 8.106], [5.116, 5.779, 8.843], [4.753, 10.695, 4.742], [7.497, 5.288, 8.204], [3.395, 1.177, 0.197], [0.601, 5.045, 10.166], [7.823, 2.472, 0.396], [0.384, 0.71, 3.887], [9.98, 9.114, 10.503], [0.594, 7.56, 8.948], [4.29, 5.312, 2.478], [0.792, 2.466, 9.303], [2.531, 1.185, 4.796], [8.155, 9.27, 1.502], [1.714, 7.045, 0.534], [0.657, 2.565, 5.244], [10.038, 9.579, 2.915], [1.572, 9.256, 3.807], [8.725, 3.177, 4.65], [9.379, 3.987, 9.234], [6.629, 7.922, 8.371], [2.093, 10.236, 9.883], [9.627, 4.56, 6.423], [5.695, 1.93, 9.038], [1.203, 10.671, 1.558], [6.882, 8.927, 4.826], [6.352, 6.805, 3.814], [4.654, 2.471, 3.948], [7.333, 5.037, 0.287], [3.482, 4.835, 7.017], [4.792, 9.926, 9.363], [2.126, 4.357, 4.597], [5.491, 3.235, 1.236], [9.14, 2.011, 2.642], [10.704, 4.544, 4.284], [2.758, 7.11, 2.683], [1.803, 6.997, 6.039], [8.699, 5.718, 4.51], [5.755, 4.316, 4.788], [10.573, 7.199, 4.154], [2.63, 6.235, 8.989], [9.396, 8.92, 7.92], [7.626, 3.85, 2.631], [3.979, 6.281, 4.594], [2.92, 9.106, 7.669], [7.259, 0.936, 4.785], [3.501, 3.71, 9.466], [9.482, 0.131, 6.082], [3.677, 0.628, 2.407], [9.144, 6.817, 9.71], [3.268, 8.781, 1.085], [10.382, 3.026, 0.586], [7.567, 10.102, 9.916], [8.429, 7.838, 3.383], [0.445, 8.994, 6.377]], "Si": [[3.359, 10.178, 8.762], [8.706, 10.01, 0.119], [1.395, 6.418, 9.995], [10.807, 3.581, 10.019], [3.711, 5.024, 8.591], [10.256, 10.066, 7.072], [9.873, 8.128, 9.248], [3.907, 0.91, 4.03], [9.22, 1.976, 1.022], [5.6, 5.904, 4.912], [6.284, 6.435, 7.951], [7.009, 3.692, 1.101], [0.632, 10.27, 2.991]]}}, "run_times": ["melt and quench on the learned potential PET-MAD-S 1.6 (with VASP's single points, to correct its pressure), 6 runs (99 to 102 atoms): 6,332 to 9,479 s each on 4 vCPUs (AMD EPYC).", "r²SCAN+rVV10 relaxation in VASP, 6 runs (99 to 102 atoms): 308 to 1,344 s each on 16 vCPUs (AMD EPYC, Intel Xeon).", "r²SCAN response to a field in VASP, 4 runs (99 to 102 atoms): 537 to 1,494 s each on 16 vCPUs (AMD EPYC, Intel Xeon).", "r²SCAN response to a field in VASP (again, by damped steps, as the Born charges had missed their sum rule), 3 runs (99 to 102 atoms): 975 to 3,214 s each on 16 vCPUs (AMD EPYC, Intel Xeon).", "r²SCAN+rVV10 force constants in VASP, 4 runs (99 to 102 atoms): 506 to 824 s each on 16 vCPUs (AMD EPYC, Intel Xeon).", "r²SCAN+rVV10 elastic constants in VASP, 6 runs (99 to 102 atoms): 534 to 1,084 s each on 16 vCPUs (AMD EPYC, Intel Xeon).", "HSE06 levels in VASP, 4 runs (99 to 102 atoms): 135 to 208 s each on 16 vCPUs (AMD EPYC).", "r²SCAN optical spectrum in VASP, 4 runs (99 to 102 atoms): 351 to 759 s each on 16 vCPUs (AMD EPYC)."]}